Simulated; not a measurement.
{"formula": "Rb2ZrBr4F2", "space_group": "C2/m", "property": "relaxed structure and formation energy", "method": {"name": "r²SCAN+rVV10", "program": "dft"}, "notes": ["The hull is built from a list of measured and predicted phases of these elements, in the same method. Most of those were relaxed by a learned potential and then loosely by DFT, which in a few left the potential's cell as it was.", "In our tests the cohesive energies of 22 transition metals missed by 0.4 eV per atom on average, and a compound carries its elements' errors in proportion.", "A label such as Br1 counts that element's sites, in the structure's order.", "The formation energy is relative to bcc Rb, ω-Zr (lower in r²SCAN+rVV10 than its usual form), solid Br₂ and F₂ molecules.", "Our list of phases has no other structure of this formula, so none was compared.", "The gap of a halide in r²SCAN+rVV10 is typically 25 to 35% too narrow, by our tests."], "values": {"formation_energy_eV_per_atom": -2.462, "energy_above_hull_meV_per_atom": 45, "cohesive_energy_eV_per_atom": 4.17, "band_gap_eV": 3.15, "gap_is_direct": false, "least_direct_gap_eV": 3.19, "density_g_per_cm3": 3.89, "volume_Å3_per_atom": 29.36, "magnetic_order": "none", "dimensions_of_bonding": 3, "is_polar": false, "nearest_neighbours_Å": {"Zr–F": 1.98, "Zr–Br": 2.64, "Rb–F": 2.97}, "neighbours": {"Rb": "2 F at 2.97 Å (88° apart) and 8 Br at 3.53 to 3.68 Å", "Zr": "2 F at 1.98 Å (180° apart) and 4 Br (2 at 2.64 and 2 at 2.65 Å) [ZrF₂Br₄ octahedron, angles 86 to 94°]", "Br1": "1 Zr at 2.65 Å and 4 Rb (2 at 3.53 and 2 at 3.68 Å)", "Br2": "1 Zr at 2.64 Å and 4 Rb (2 at 3.57 and 2 at 3.63 Å)", "F": "1 Zr at 1.98 Å and 2 Rb at 2.97 Å"}, "lowest_mixture_of_other_formulas": [{"formula": "Rb2ZrBr6", "space_group": "Fm-3m", "share_of_atoms": 0.5, "formation_energy_eV_per_atom": -1.861, "structure_is_by_analogy": true}, {"formula": "ZrF4", "space_group": "P2_1/c", "share_of_atoms": 0.278, "formation_energy_eV_per_atom": -4.088, "structure_is_from": "the Materials Project"}, {"formula": "RbBr", "space_group": "Pm-3m", "share_of_atoms": 0.222, "formation_energy_eV_per_atom": -1.985, "structure_is_from": "the Materials Project"}], "energy_above_that_mixture_meV_per_atom": 45}, "structure": {"cell": {"a": 9.557, "b": 10.389, "c": 6.994, "beta": 130.44}, "sites": [["Rb", "4g", 0, 0.2058, 0], ["Zr", "2c", 0, 0, 0.5], ["Br", "4h", 0, 0.2555, 0.5], ["Br", "4i", 0.2977, 0, 0.9809], ["F", "4i", 0.1387, 0, 0.3793]], "relaxed_in": "r²SCAN+rVV10", "before_relaxation": {"source": "a calculated one, made by putting other elements into a structure from the Materials Project or the Crystallography Open Database and relaxing it with the learned potential PET-OMat", "space_group": "C2/m", "cell": {"a": 10.682, "b": 10.708, "c": 7.166, "beta": 130.24}, "sites": [["Rb", "4g", 0, 0.2125, 0], ["Zr", "2c", 0, 0, 0.5], ["Br", "4h", 0, 0.2492, 0.5], ["Br", "4i", 0.2953, 0, 0.9393], ["F", "4i", 0.091, 0, 0.3277]]}}, "notes_on_the_results": {"notes": ["DFT reaches this structure both by itself and after a learned potential has taken the relaxation's first steps. No distortion of lower symmetry was looked for, except any that an order of spins or orbitals brings, so the crystal may be unstable against one.", "The RbBr in the mixture lies 3 meV per atom below its usual form, which is in space group Fm-3m (COD 9009737).", "No moments survive from a start with parallel spins.", "The band gap is indirect, from Γ to the zone-boundary point k = (1, 0, −0.5). The least direct gap lies at Γ. Here k is in the reciprocal axes of the conventional cell."], "on_the_method": {"known_error": "On compounds with a large volume per atom in our tests, it missed measured formation enthalpies by 0.06 eV per atom and volumes by 1.7% on average. Its competing phases and elements may have used any of our builds. Put on one zero, their energies agreed within 0.13 meV per atom in nine of ten, but about one magnetic run in fifty ended in another state."}}, "run_times": {"relaxation_and_ground_state": ["r²SCAN+rVV10 single point, 3 runs (9 atoms): from 18 s (36 k-points, spin-polarised) to 21 s (150 k-points) on 4 vCPUs (Intel Xeon), summing to 57 s.", "r²SCAN+rVV10 relaxation (9 atoms, 36 k-points, 6 steps): 5 s on 16 vCPUs (AMD EPYC).", "r²SCAN+rVV10 relaxation, 2 runs (9 atoms, 3×3×3 k-mesh): 14 s (2 steps) and 21 s (6 steps) on 4 vCPUs (Intel Xeon).", "r²SCAN+rVV10 single point with band energies (9 atoms, 36 k-points, bands at 79 k-points): 4 s on 16 vCPUs (AMD EPYC).", "r²SCAN+rVV10 single point with band energies (9 atoms, 36 k-points, bands at 10 k-points): 11 s on 4 vCPUs (Intel Xeon).", "Together these used 9.3 vCPU-minutes."]}}